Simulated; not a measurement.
{"formula": "RbMnP", "space_group": "P4/nmm", "property": "electronic permittivity and Born charges", "method": {"name": "HSE06 perturbation theory, with the ions held, on the structure from r²SCAN+rVV10, in its magnetic order", "program": "dft", "known_error": "In our tests of HSE06 on 15 magnetic insulators, beside four in which it gave no value or didn't finish, the electronic permittivity was typically 6% from the measured one, and no crystal's mean error was much over 10%, except in two compounds of Eu, whose values were 20 and 51% too high."}, "notes": ["The indices and the reflectance, at normal incidence, hold well below the gap and above the vibrations, and the polarisability is by Clausius and Mossotti's relation. A single permittivity is a mean over directions, and the single index and the reflectance follow from the mean electronic permittivity. The principal indices are listed lowest first, and the birefringence is their spread.", "Tensors have x along a and y in the plane of a and b, and a Born tensor is that of the atom at its site's listed position, with a row for each direction of the field.", "The structure's stability wasn't tested in HSE06.", "The remaining notes are on the crystal's structure and ground state.", "Without a U, the gap in r²SCAN+rVV10 of a compound with moments on an open d shell can be several times too narrow.", "r²SCAN+rVV10 can choose the wrong magnetic order, or give one to a crystal that really has none."], "caution": "Some of these results are doubtful; see the notes after them.", "structure": {"origin_choice": 2, "cell": {"a": 4.233, "c": 8.051}, "sites": [["Rb", "2c", 0.25, 0.25, 0.3554], ["Mn", "2a", 0.75, 0.25, 0], ["P", "2c", 0.25, 0.25, 0.8357]], "relaxed_in": "r²SCAN+rVV10", "starting_structure": "a calculated one from the Materials Project"}, "values": {"electronic_permittivity": 6.46, "refractive_index": 2.54, "principal_refractive_indices": [2.25, 2.675, 2.675], "birefringence": 0.424, "reflectance_below_the_gap": 0.189, "electronic_polarisability_Å3_per_formula_unit": 11.1, "electronic_permittivity_tensor": [[7.15, 0, 0], [0, 7.15, 0], [0, 0, 5.06]], "born_charges_e": [{"site": "Rb", "mean": 1.15, "tensor": [[1.08, 0, 0], [0, 1.08, 0], [0, 0, 1.3]]}, {"site": "Mn", "mean": 1.23, "tensor": [[1.69, 0, 0], [0, 1.69, 0], [0, 0, 0.3]]}, {"site": "P", "mean": -2.38, "tensor": [[-2.77, 0, 0], [0, -2.77, 0], [0, 0, -1.61]]}]}, "ground_state": {"method": "r²SCAN+rVV10", "program": "dft", "energy_above_hull_meV_per_atom": 0, "magnetic_order": "antiferromagnetic"}, "notes_on_the_results": {"notes": ["Where the gap without exact exchange is narrow or closed, as it is here, HSE06's electronic permittivity can be far off.", "The remaining notes are on the crystal's structure and ground state.", "The crystal's relaxation moved far from the starting structure.", "The crystal's strongest bonds, judged by their lengths, formed layers before its relaxation, and now form a three-dimensional network."]}, "run_times": {"this_property": ["HSE06 single point (12 atoms, 32 k-points, spin-polarised): 29 s on 16 vCPUs (AMD EPYC).", "HSE06 DFPT permittivity and Born charges with their ground state (12 atoms, 32 k-points, 400-point k-mesh for the field's response in a reduced basis, 784-point k-mesh for the sum of the electric susceptibility, 9-point k-mesh for the exact exchange in that response, spin-polarised): 49 min on 32 vCPUs (Intel Xeon).", "Together these used 27 vCPU-hours."]}}